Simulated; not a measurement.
{"formula": "W3MoSe6S2", "space_group": "P3m1", "property": "electric field gradients and quadrupole couplings", "method": {"name": "r²SCAN+rVV10", "program": "dft", "known_error": "In our tests on 74 crystals, 83 quadrupole couplings of various elements lay typically 10% from the measured ones, and within 25% four times in five, though small ones can be far off."}, "notes": ["The gradients are for atoms at rest. Vzz is the tensor's principal value of largest size. A coupling is the size of eQVzz/h, for the isotope's tabulated quadrupole moment Q (Stone, IAEA, INDC(NDS)-0833, 2021). A site's number counts its element's sites in the structure's order.", "Spin–orbit coupling is left out, which can move the gradients at and beside W. In our tests it moved some heavy elements' by next to nothing, and Bi's in Bi₂Se₃ by over half.", "We haven't compared a gradient at W1, W2 and W3 with measurement, so the known error doesn't cover it."], "caution": "The crystal's structure or ground state is in some doubt; see the notes after the results.", "structure": {"cell": {"a": 3.266, "c": 25.963}, "sites": [["W", "1a", 0, 0, 0], ["W", "1a", 0, 0, 0.5003], ["W", "1b", "1/3", "2/3", 0.2459], ["Mo", "1b", "1/3", "2/3", 0.7543], ["Se", "1a", 0, 0, 0.1813], ["Se", "1a", 0, 0, 0.3105], ["Se", "1a", 0, 0, 0.69], ["Se", "1a", 0, 0, 0.8187], ["Se", "1b", "1/3", "2/3", 0.4357], ["Se", "1b", "1/3", "2/3", 0.565], ["S", "1b", "1/3", "2/3", 0.059], ["S", "1b", "1/3", "2/3", 0.941]], "relaxed_in": "r²SCAN+rVV10", "starting_structure": "a calculated one from the Alexandria database"}, "values": {"sites": {"W1": {"Vzz_1e21_V_per_m2": -19.4, "asymmetry": 0.0}, "W2": {"Vzz_1e21_V_per_m2": -16.2, "asymmetry": 0.0}, "W3": {"Vzz_1e21_V_per_m2": -16.2, "asymmetry": 0.0}, "Mo": {"Vzz_1e21_V_per_m2": -6.52, "asymmetry": 0.0, "isotope": "95Mo", "quadrupole_coupling_size_MHz": 3.47, "highest_NQR_line_MHz": 1.04}, "Se1": {"Vzz_1e21_V_per_m2": -7.96, "asymmetry": 0.0}, "Se2": {"Vzz_1e21_V_per_m2": -7.85, "asymmetry": 0.0}, "Se3": {"Vzz_1e21_V_per_m2": -10.2, "asymmetry": 0.0}, "Se4": {"Vzz_1e21_V_per_m2": -10.3, "asymmetry": 0.0}, "Se5": {"Vzz_1e21_V_per_m2": -7.85, "asymmetry": 0.0}, "Se6": {"Vzz_1e21_V_per_m2": -7.79, "asymmetry": 0.0}, "S1": {"Vzz_1e21_V_per_m2": -5.56, "asymmetry": 0.0, "Vzz_axis": "along c", "isotope": "33S", "quadrupole_coupling_size_MHz": 9.33, "highest_NQR_line_MHz": 4.67}, "S2": {"Vzz_1e21_V_per_m2": -5.54, "asymmetry": 0.0, "Vzz_axis": "along c", "isotope": "33S", "quadrupole_coupling_size_MHz": 9.3, "highest_NQR_line_MHz": 4.65}}}, "ground_state": {"method": "r²SCAN+rVV10", "program": "dft", "energy_above_hull_meV_per_atom": 12, "magnetic_order": "none"}, "notes_on_the_results": {"notes": ["By Löwdin's projections, S1's p orbital along the axis of Vzz holds 1.56 electrons, and the two across it 1.41 each on average; S2's p orbital along the axis of Vzz holds 1.56 electrons, and the two across it 1.41 each on average. These counts move charge from anions to cations, so they compare only between sites with like neighbours, and to about 0.03 electron. In our tests an imbalance of under 0.2 electron followed the gradient poorly.", "The remaining notes are on the crystal's structure and ground state.", "At its size, the gap in r²SCAN+rVV10 is typically 20 to 40% too narrow, by our tests, and can be under half the real one."]}, "run_times": {"this_property": ["r²SCAN+rVV10 single point with electric field gradients (12 atoms, 225 k-points): 39 s on 4 vCPUs (AMD EPYC).", "r²SCAN+rVV10 single point (12 atoms, 225 k-points): 50 s on 4 vCPUs (AMD EPYC).", "Together these used 5.9 vCPU-minutes."]}}